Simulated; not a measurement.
{"formula": "La8C3N", "space_group": "P6_3mc", "property": "relaxed structure and formation energy", "method": {"name": "r²SCAN", "program": "dft", "known_error": "On alloys and other crystals with few anions or none in our tests, it missed measured formation enthalpies by 0.05 eV per atom and volumes by 1.5% on average. Its competing phases and elements may have used any of our builds. Put on one zero, their energies agreed within 0.13 meV per atom in nine of ten, but about one magnetic run in fifty ended in another state."}, "notes": ["The hull is built from a list of measured and predicted phases of these elements, in the same method. Most of those were relaxed by a learned potential and then loosely by DFT, which in a few left the potential's cell as it was.", "The states at the Fermi level are averaged over about 0.1 eV.", "A label such as La1 counts that element's sites, in the structure's order.", "The formation energy is relative to double hcp La, graphite and N₂ molecules.", "Our list of phases has no other structure of this formula, so none was compared."], "caution": "Some of these results are doubtful; see the notes after them.", "values": {"formation_energy_eV_per_atom": -0.355, "energy_above_hull_meV_per_atom": 72, "cohesive_energy_eV_per_atom": 5.28, "band_gap_eV": 0.0, "states_at_fermi_level_per_eV_per_atom": 0.49, "unenhanced_sommerfeld_coefficient_mJ_per_K2_per_mol_of_atoms": 1.15, "density_g_per_cm3": 6.11, "volume_Å3_per_atom": 26.29, "magnetic_order": "antiferromagnetic", "kind_of_order_is_decided_in_this_method": true, "net_moment_μB_per_formula_unit": 0.0, "dimensions_of_bonding": 3, "is_polar": true, "nearest_neighbours_Å": {"La–N": 2.55, "La–C": 2.58}, "neighbours": {"La1": "3 C at 2.58 Å and 9 La (3 at 3.66 and 6 at 3.81 Å)", "La2": "3 C at 2.64 Å and 9 La (3 at 3.58 and 6 at 3.80 Å)", "La3": "2 C at 2.69 Å, 1 N at 2.78 Å and 11 La at 3.66 to 3.90 Å", "La4": "1 N at 2.55 Å, 2 C at 2.59 Å and 9 La at 3.53 to 3.90 Å", "C": "6 La at 2.58 to 2.69 Å [CLa₆ octahedron, angles 86 to 95°]", "N": "6 La (3 at 2.55 and 3 at 2.78 Å) [NLa₆ octahedron, angles 85 to 94°]"}, "lowest_mixture_of_other_formulas": [{"formula": "La2C", "space_group": "R-3m", "share_of_atoms": 0.75, "formation_energy_eV_per_atom": -0.223, "structure_is_by_analogy": true}, {"formula": "La4N3", "space_group": "R-3m", "share_of_atoms": 0.194, "formation_energy_eV_per_atom": -1.336, "structure_is_from": "OQMD"}, {"formula": "La", "share_of_atoms": 0.056}], "energy_above_that_mixture_meV_per_atom": 72}, "structure": {"cell": {"a": 7.602, "c": 12.608}, "sites": [["La", "2a", 0, 0, 0], ["La", "2b", "1/3", "2/3", 0.2241], ["La", "6c", 0.1689, 0.8311, 0.7307], ["La", "6c", 0.4879, 0.5121, 0.991], ["C", "6c", 0.1657, 0.8343, 0.1084], ["N", "2b", "1/3", "2/3", 0.8695]], "relaxed_in": "r²SCAN", "before_relaxation": {"source": "a calculated one from the Alexandria database", "space_group": "P6_3mc", "cell": {"a": 7.542, "c": 12.617}, "sites": [["La", "2a", 0, 0, 0], ["La", "2b", "1/3", "2/3", 0.2223], ["La", "6c", 0.1695, 0.8305, 0.731], ["La", "6c", 0.4883, 0.5117, 0.9909], ["C", "6c", 0.1645, 0.8355, 0.111], ["N", "2b", "1/3", "2/3", 0.8686]]}}, "notes_on_the_results": {"notes": ["DFT reaches this structure both by itself and after a learned potential has taken the relaxation's first steps. No distortion of lower symmetry was looked for, except any that an order of spins or orbitals brings, so the crystal may be unstable against one.", "Through their 3 C, La1 and La2 each share edges with 3 La, and corners with 9 La (La–C–La 91 to 179°). Through its 2 C and 1 N, La3 shares an edge with 1 La, and corners with 13 La (La–N/C–La 85 to 178°). Through its 2 C and 1 N, La4 shares edges with 3 La, and corners with 9 La (La–C/N–La 91 to 178°).", "Only some starts reach its moments, and DFT often gives such a metal moments that the real one lacks, so this one's may not be real."]}, "run_times": {"relaxation_and_ground_state": ["The learned potential PET-MAD, first guess at the structure, which DFT may not use (24 atoms): 12 s on 4 vCPUs (AMD EPYC).", "r²SCAN single point, 3 runs (24 atoms): from 45 s (75 k-points, light settings) to 2.6 min (18 k-points, spin-polarised) on 4 vCPUs (Intel Xeon), summing to 5.7 min.", "r²SCAN single point, 12 runs: from 37 s (24 atoms, 196 k-points) to 5.5 min (48 atoms, 54 k-points, spin-polarised, light settings) on 16 vCPUs (Intel Xeon), summing to 29 min.", "r²SCAN relaxation, 4 runs (24 atoms): from 46 s (75 k-points, 7 steps) to 2.4 min (75 k-points, spin-polarised, 6 steps) on 16 vCPUs (Intel Xeon), summing to 6.8 min.", "r²SCAN single point with band energies (24 atoms, 196 k-points, bands at 78 k-points, spin-polarised): 5.8 min on 16 vCPUs (Intel Xeon).", "Together these used 12 vCPU-hours."]}}